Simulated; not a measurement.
{"formula": "K3LaSb2Te6", "space_group": "C2/m", "property": "Bader charges", "method": {"name": "r²SCAN+rVV10, with Bader's analysis of the density", "program": "our DFT code", "known_error": "In our tests on over 100 crystals, our DFT code's and VASP's mean charges of an element differed by 0.01 e in the median, and by about 0.3 e at most, in perchlorates, where our DFT code's match a calculation with all the electrons."}, "notes": ["A Bader charge is not an oxidation state: in a salt it's usually smaller, and in an alloy it also counts how the atoms share the space.", "Our own script averages the atoms' charges, and gives any maximum of the density on a bond between two like atoms of a non-metal or metalloid to those atoms.", "The values leave out spin–orbit coupling.", "The remaining notes are on the crystal's structure and ground state.", "The gap in r²SCAN+rVV10 is typically 20 to 30% too narrow, by our tests.", "With spin–orbit coupling a gap in r²SCAN+rVV10 is usually too narrow, so it needn't be nearer the real one than the gap without."], "structure": {"cell": {"a": 7.869, "b": 13.634, "c": 8.537, "beta": 107.96}, "sites": [["K", "2a", 0, 0, 0], ["K", "4g", 0, 0.3365, 0], ["La", "2d", 0, 0.5, 0.5], ["Sb", "4h", 0, 0.1673, 0.5], ["Te", "4i", 0.2245, 0, 0.7119], ["Te", "8j", 0.2443, 0.3267, 0.7128]], "relaxed_in": "r²SCAN+rVV10", "starting_structure": "a calculated one from the Alexandria database"}, "values": {"mean_charges_e": {"K": 0.79, "La": 1.74, "Sb": 0.75, "Te": -0.93}, "mean_basin_volumes_Å3": {"K": 22.8, "La": 23.9, "Sb": 25.5, "Te": 48.7}}, "ground_state": {"method": "r²SCAN+rVV10", "program": "our DFT code", "energy_above_hull_meV_per_atom": 10, "magnetic_order": "none"}, "run_times": {"this_property": ["Our DFT code, r²SCAN+rVV10 single point with Bader charges (12 atoms, 100 k-points): 9 s on 16 vCPUs (AMD EPYC)."]}}